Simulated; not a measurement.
{"formula": "La4Ni3O10", "space_group": "Cmce", "property": "relaxed structure and ground state", "method": {"name": "r²SCANh", "program": "dft", "in_general": "The crystal is relaxed with density functional theory in a plane-wave PAW code, using r²SCANh, a hybrid of r²SCAN with a tenth of exact exchange, with spin. DFT starts from a learned potential's guess (PET-MAD or PET-OMat) where that lies near the starting structure, and from the starting structure too where the guess goes far. A few collinear magnetic orders are tried wherever a moment survives, and the relaxation keeps the starting symmetry unless such an order lowers it. All this is at 0 K, for perfectly ordered crystals, without zero-point energy, spin–orbit coupling, a Hubbard U or long-range dispersion forces. Here r²SCAN relaxes each crystal first and searches its magnetic orders. r²SCANh then relaxes it again on a coarser k-mesh, and its energy is corrected to the usual mesh by the change that r²SCAN shows between the two. That leaves an error of about 2 meV per atom in an insulator, and up to 20 in a metal. Where both functionals give a crystal no moments and a gap of over 0.15 eV, and r²SCAN shows that the coarser mesh displaces its structure, that is corrected in the same way.", "caveats": ["Elemental Ni's magnetic order and energy are in doubt, since its d orbitals have several states. In our tests in HSE06, a ferromagnet of lower symmetry lay 0.05 eV per atom below the cubic one that was compared."]}, "notes": ["r²SCANh began from r²SCAN's result, and ran on a coarser k-mesh. Its energy is corrected to the usual mesh by the change that r²SCAN shows between the two, which in a metal leaves it uncertain by 5 to 20 meV per atom.", "Elemental Ni's magnetic order and energy are in doubt, since its d orbitals have several states. In our tests in HSE06, a ferromagnet of lower symmetry lay 0.05 eV per atom below the cubic one that was compared."], "caution": "Some of these results are doubtful; see the notes after them.", "values": {"volume_Å3_per_atom": 12.14, "density_g_per_cm3": 7.18, "formation_energy_eV_per_atom": -2.772, "magnetic_order": "ferromagnetic", "net_spin_moment_μB_per_formula_unit": 4.0, "largest_atomic_spin_moment_μB": 1.41}, "structure": {"cell": {"a": 5.399, "b": 27.884, "c": 5.483}, "sites": [["La", "8f", 0, 0.068, 0.4987], ["La", "8f", 0, 0.1987, 0.4901], ["Ni", "4a", 0, 0, 0], ["Ni", "8f", 0, 0.1386, 0.9982], ["O", "8e", 0.25, 0.0097, 0.25], ["O", "8e", 0.25, 0.1324, 0.25], ["O", "8e", 0.25, 0.3543, 0.25], ["O", "8f", 0, 0.0667, 0.939], ["O", "8f", 0, 0.2165, 0.0412]], "relaxed_in": "r²SCANh", "starting_structure": "a measured one from the Crystallography Open Database", "before_relaxation": {"space_group": "Cmce", "cell": {"a": 5.413, "b": 27.96, "c": 5.462}, "sites": [["La", "8f", 0, 0.0674, 0.4985], ["La", "8f", 0, 0.1997, 0.4908], ["Ni", "4a", 0, 0, 0], ["Ni", "8f", 0, 0.138, 0.9963], ["O", "8e", 0.25, 0.0057, 0.25], ["O", "8e", 0.25, 0.1338, 0.25], ["O", "8e", 0.25, 0.3549, 0.25], ["O", "8f", 0, 0.0689, 0.9553], ["O", "8f", 0, 0.2147, 0.0301]]}}, "measured": ["Measured at an unlisted temperature: a = 5.413 Å, b = 27.960 Å and c = 5.462 Å (Ling et al., Journal of Solid State Chemistry 152, 517, 2000; COD 1521522). The relaxed volume is 0.1% smaller. In the measured cell, the relaxed fractional coordinates put every atom within 0.12 Å of its measured place."], "notes_on_the_results": {"notes": ["Relaxed La₄Ni₃O₁₀: space group Cmce, 34 atoms in the primitive cell, 12.14 Å³ per atom, 7.18 g/cm³", "Neighbours: La1 has 11 O at 2.41 to 2.90 Å [1 more O at 3.07 Å]. La2 has 9 O at 2.38 to 3.06 Å. Ni1 has 6 O (2 at 1.89 and 4 at 1.94 Å) [NiO₆ octahedron]. Ni2 has 6 O at 1.93 to 2.19 Å [NiO₆ octahedron, uneven bonds]. O1 and O3 have 2 Ni at 1.93 to 1.94 Å (164 to 168° apart) and 4 La (2 at 2.46 to 2.51 and 2 at 2.90 Å). O2 has 2 Ni at 1.94 Å (170° apart) and 4 La (2 at 2.63 and 2 at 2.64 Å). O4 has 2 Ni at 1.89 and 2.03 Å (161° apart) and 3 La (1 at 2.41 and 2 at 2.72 Å). O5 has 1 Ni at 2.19 Å and 5 La at 2.38 to 3.06 Å. The shortest La–Ni distance is 3.18 Å, La–La 3.65 Å and Ni–Ni 3.83 Å.", "DFT ends in this structure both from the starting structure and from a learned potential's guess. Those two relaxations were in r²SCAN, from whose result r²SCANh went on.", "Formation energy: −2.772 eV per atom, from double hcp La (space group P6_3/mmc), ferromagnetic fcc Ni (space group Fm-3m) and O₂ molecules.", "Magnetism: ferromagnetic, with a net moment of 4.00 μB per formula unit (μ₀M = 0.226 T). The pairs that O bridges at over 140° are Ni–O–Ni at 3.85 Å (161 to 170°). The moments within atomic spheres, whose radii are about 0.4 of each atom's shortest bond and so grow with it, are Ni1 1.03, Ni2 1.41, O1 −0.03, O5 0.06 μB. This order is the lowest that a search in r²SCAN found from 22 collinear starts. In r²SCAN itself, the best order with opposed spins lies 0.1 meV per Ni below parallel spins.", "r²SCAN had relaxed the crystal to 12.18 Å³ per atom.", "Band gap (r²SCANh): not settled. The run ends with no gap, but an unscreened hybrid keeps a slight overlap of bands that its start had, so a gap of a few tenths of an eV isn't ruled out."]}, "run_times": {"this_calculation": ["The learned potential PET-OMat, first guess at the structure, which DFT may not use (34 atoms): 14 s on 4 vCPUs (AMD EPYC).", "r²SCAN single point, 2 runs (34 atoms): 18 s (60 k-points, light settings) and 36 s (20 k-points, spin-polarised) on 4 vCPUs (Intel Xeon).", "r²SCAN single point, 23 runs (spin-polarised): from 16 s (34 atoms, 30 k-points) to 3.7 min (68 atoms, 120 k-points) on 16 vCPUs, summing to 24 min.", "r²SCAN relaxation, 4 runs (34 atoms, spin-polarised): from 45 s (40 k-points, 5 steps) to 3.1 min (240 k-points, 6 steps) on 16 vCPUs, summing to 7.3 min.", "r²SCAN single point, 6 runs (spin-polarised, light settings): from 41 s to 10 min (both of those: 34 atoms, 60 k-points) on 16 vCPUs, summing to 23 min.", "r²SCAN relaxation (34 atoms, 100 k-points, spin-polarised, 15 steps): 26 min on 16 vCPUs (AMD EPYC).", "r²SCAN+U single point, 32 runs (spin-polarised): from 13 s (34 atoms, 36 k-points) to 4.0 min (34 atoms, 60 k-points, light settings) on 16 vCPUs, summing to 26 min.", "r²SCAN+U single point, 6 runs (34 atoms, light settings): from 29 s (60 k-points) to 97 s (20 k-points, spin-polarised) on 4 vCPUs (Intel Xeon), summing to 6.7 min.", "r²SCAN+U search for the lowest filling of the orbitals, 2 runs (34 atoms, 9 k-points, spin-polarised, light settings): 59 s to 4.0 min each on 4 vCPUs (Intel Xeon).", "r²SCAN+U single point (34 atoms, 20 k-points, spin-polarised, light settings): 85 s on 4 vCPUs (Intel Xeon).", "r²SCANh single point, 2 runs (34 atoms, 30 k-points, spin-polarised): 9.3 to 16 min each on 32 vCPUs.", "PBEsol+U single point, 5 runs (34 atoms, 9 k-points, spin-polarised): 19 to 49 s each on 4 vCPUs (Intel Xeon), summing to 3.0 min.", "PBEsol+U search for the lowest filling of the orbitals (34 atoms, 9 k-points, spin-polarised, light settings): 9.7 min on 4 vCPUs (Intel Xeon).", "PBEsol+U single point (34 atoms, 9 k-points, spin-polarised): 46 s on 4 vCPUs (Intel Xeon).", "r²SCANh relaxation (34 atoms, 30 k-points, spin-polarised, 9 steps): 57 min on 32 vCPUs (Intel Xeon).", "Together these used 74 vCPU-hours."]}}